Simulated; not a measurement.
{"formula": "CaCu2O2", "space_group": "I4_1/amd", "property": "refractive index and optical absorption", "method": {"name": "r²SCAN by independent particles, moved to HSE06's gap, without excitons, local fields, phonons or spin–orbit coupling", "program": "dft", "known_error": "In our tests on 54 crystals with direct gaps over 1.2 eV, it missed the refractive index measured below the gap by 3% on average, while Abbe numbers were about a quarter too high, and absorption near the edge was often only half the measured."}, "notes": ["The onsets share the error of HSE06's gap. In our tests on 80 compounds of Cu or Ag, HSE06 missed the measured gap by 0.35 eV on average, and was usually too narrow.", "The remaining notes are on the crystal's structure and ground state.", "r²SCAN binds monovalent Cu in oxides too weakly against divalent Cu and the metal, by about 0.1 eV for each Cu atom in our test against measurement. So it makes Cu₂O unstable against CuO and Cu, though the real one is stable.", "r²SCAN puts Cu's and Ag's filled d levels too high, so such a compound's gap is typically 0.8 to 1.5 eV too narrow, and can close."], "structure": {"origin_choice": 2, "cell": {"a": 5.247, "c": 9.484}, "sites": [["Ca", "4a", 0, 0.75, 0.125], ["Cu", "8d", 0, 0, 0.5], ["O", "8e", 0, 0.25, 0.1141]], "relaxed_in": "r²SCAN", "starting_structure": "a calculated one from the Materials Project"}, "values": {"refractive_index_at_long_wavelengths": 2.3, "electronic_permittivity": 5.31, "refractive_index_at_589_nm": 2.46, "refractive_index_at_589_nm_by_polarisation": {"across c": 2.5, "along c": 2.37}, "birefringence_at_long_wavelengths": 0.082, "birefringence_at_589_nm": 0.136, "abbe_number": null, "onset_of_direct_absorption_at_1_per_μm_eV": 2.76, "onset_above_band_gap_eV": 0.01, "onset_of_direct_absorption_at_10_per_μm_eV": 3.28, "direct_absorption_at_589_nm_per_μm": 0, "efficiency_of_an_ideal_solar_cell_0.5_μm_thick_by_direct_absorption_percent": 7.6}, "ground_state": {"method": "r²SCAN", "program": "dft", "energy_above_hull_meV_per_atom": 71, "magnetic_order": "none"}, "notes_on_the_results": {"notes": ["Every transition is moved up by 1.05 eV, which makes the least direct gap 2.75 eV, as in HSE06. That is also its band gap.", "The transition across r²SCAN's least direct gap, at Γ, is allowed: its Kane energy 2|p|²/m is 4.13 eV, as a mean over polarisations (6.2 across c and 0.00 along c). That is summed over the 2 transitions within about 0.03 eV of the lowest.", "Some polarisation reaches 1 per μm at 2.75 eV, and at 3.09 eV all of them do, a spread of 0.34 eV. By axis, it is first reached at 2.75 eV across c and 3.09 eV along c.", "Up to 10 eV, the mean ε₂, smoothed, has a peak of 7.4 at 5.3 eV.", "The mean index rises by 0.1626 from 656 to 486 nm, for an Abbe number of 9.0, which doesn't count, since the crystal absorbs at or near those wavelengths.", "Sunlight (AM1.5G) offers 3.5 mA/cm² above the band gap of 2.75 eV, of which a film 500 nm thick on a mirror, with no reflection at its front, absorbs 3.4. With only the radiative loss of a perfect absorber with that gap, a film's efficiency would be 7.6%."]}, "run_times": {"this_property": ["HSE06 single point with band energies (10 atoms, 75 k-points, bands at 4 k-points): 15 s on 16 vCPUs (AMD EPYC).", "r²SCAN single point with independent-particle optics, 2 runs (10 atoms, 128 k-points): 8 s (1 k-point for the optics, 25 empty bands) and 84 s (40 empty bands) on 4 vCPUs (AMD EPYC).", "Together these used 10 vCPU-minutes."]}}